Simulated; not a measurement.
{"formula": "Sr2PdP", "space_group": "P2_1/m", "property": "Bader charges", "method": {"name": "r²SCAN+rVV10, with Bader's analysis of the density", "program": "our DFT code", "known_error": "In our tests on over 100 crystals, our DFT code's and VASP's mean charges of an element differed by 0.01 e in the median, and by about 0.3 e at most, in perchlorates, where our DFT code's match a calculation with all the electrons."}, "notes": ["A Bader charge is not an oxidation state: in a salt it's usually smaller, and in an alloy it also counts how the atoms share the space.", "Our own script averages the atoms' charges, and gives any maximum of the density on a bond between two like atoms of a non-metal or metalloid to those atoms.", "Electrons between the atoms, as in an electride, count as an atom's unless the density has a maximum there."], "caution": "The crystal's structure or ground state is in some doubt; see the notes after the results.", "structure": {"cell": {"a": 5.929, "b": 4.441, "c": 8.467, "beta": 108.26}, "sites": [["Sr", "2e", 0.2075, 0.25, 0.4203], ["Sr", "2e", 0.7105, 0.25, 0.9368], ["Pd", "2e", 0.185, 0.25, 0.7701], ["P", "2e", 0.6591, 0.25, 0.2891]], "relaxed_in": "r²SCAN+rVV10", "starting_structure": "a calculated one from the Alexandria database"}, "values": {"mean_charges_e": {"Sr": 1.32, "Pd": -1.16, "P": -1.47}, "mean_basin_volumes_Å3": {"Sr": 21.0, "Pd": 31.8, "P": 32.0}}, "ground_state": {"method": "r²SCAN+rVV10", "program": "our DFT code", "energy_above_hull_meV_per_atom": 127, "magnetic_order": "ferromagnetic", "kind_of_order_is_decided_in_this_method": false}, "notes_on_the_results": {"notes": ["The remaining notes are on the crystal's structure and ground state.", "The magnetic order is undecided, since no order with opposed spins was tried. DFT often gives a metal weak moments that the real one lacks, so this one's may not be real."]}, "run_times": {"this_property": ["Our DFT code, r²SCAN+rVV10 single point with Bader charges (8 atoms, 420 k-points, spin-polarised): 35 s on 16 vCPUs (AMD EPYC)."]}}